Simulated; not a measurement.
{"formula": "W2Co21B6", "space_group": "Fm-3m", "property": "thermal expansion", "method": {"name": "the quasi-harmonic approximation to first order (Grüneisen's relation), by finite displacements in r²SCAN", "program": "The DFT code for the forces and stresses, with our own scripts for the phonons and their sums", "known_error": "In our test of r²SCAN on 24 metals, mostly elements, the mean coefficient near 300 K was typically 10% from the measured one, and nine in ten were within 27%."}, "notes": ["The phonons are frozen waves at one special wavevector, in a supercell of 58 atoms, with the crystal pulled and pushed by up to 0.8%.", "The modes and the stiffness are kept as at 0 K, so above 300 K a real crystal's coefficient usually rises further than these do.", "The full quasi-harmonic approximation, which lets the crystal soften as it swells and here, as a simplification, takes each frequency as a straight line in the strain, is no surer than the first order.", "In our test, a finer set of wavevectors typically moved the Grüneisen parameter of a group of modes by under 0.1, but by up to 0.4, and its mean frequency by up to 6%.", "The listed modes are at the volume of 0 K, and their Grüneisen parameters are for pressure from all sides. A single mode's is less sure than a group's, above all at a low frequency.", "Left out are defects, melting and other changes of phase, and any anharmonicity beyond the modes' shift with strain.", "The spins are held in their order of 0 K at every temperature, so the change of volume as that order is lost, as in Invar, is left out too, as is their heat capacity.", "In our test of r²SCAN on magnetic metals, the mean coefficient was 1% too high for Fe, 18% too high for Co, 19% too low for Ni (against values from memory), and 2.4 times the measured one for Cr, which is near its Néel point.", "A mean coefficient is over the directions, and at one temperature unless a range is named. The bulk moduli are Reuss's bound. Those at 0 and 300 K are the static lattice's at those temperatures' volumes, so they have only the softening that comes from swelling. The modes are grouped by frequency, and their Grüneisen parameters are weighted by heat capacity. Those, the thermal pressures and any compliances are at the volume of 0 K with zero-point motion, and the mean coefficient is the thermal pressure over three times the modulus there.", "The values leave out spin–orbit coupling.", "The remaining notes are on the crystal's structure and ground state.", "r²SCAN puts the magnetic metals Cr, Fe and Co too low in energy beside many of their compounds, so one that has been made can seem unstable, most of all where that element is among its competing phases.", "r²SCAN can give a metal moments that are too large, or that the real one lacks, and can choose the wrong order."], "values": {"mean_linear_expansion_at_300_K_1e-6_per_K": 7.8, "mean_linear_expansion_by_temperature_1e-6_per_K": {"100 K": 3.5, "200 K": 6.5, "300 K": 7.8, "400 K": 8.4, "500 K": 8.7, "700 K": 9.0, "1000 K": 9.1, "1300 K": 9.1}, "mean_linear_expansion_from_300_to_1000_K_1e-6_per_K": 8.8, "fully_quasi_harmonic_expansion_at_300_K_1e-6_per_K": 8.1, "mean_gruneisen_parameter_at_300_K": 1.64, "mean_frequency_by_third_of_the_modes_cm-1": {"lowest": 157, "middle": 246, "highest": 460}, "gruneisen_parameter_by_third_of_the_modes": {"lowest": 1.7, "middle": 1.7, "highest": 1.7}, "part_of_mean_expansion_by_third_of_the_modes_1e-6_per_K": {"lowest": 2.9, "middle": 2.8, "highest": 2.1}, "thermal_pressure_at_300_K_MPa_per_K": 6.0, "zero_point_swelling_percent_of_volume": 0.59, "volume_at_300_K_Å3_per_atom": 9.81, "density_at_300_K_g_per_cm3": 9.75, "static_bulk_modulus_GPa": 262, "bulk_modulus_at_0_K_GPa": 256, "bulk_modulus_at_300_K_GPa": 252, "heat_capacity_at_constant_pressure_at_300_K_J_per_K_mol_atoms": 21.7, "specific_heat_at_300_K_J_per_g_K": 0.377, "electrons_part_of_heat_capacity_J_per_K_mol_atoms": 0.6, "calculated_wavevectors": [{"at": "X", "modes_as_cm-1_and_gruneisen_parameter": [[92, 1.5], [92, 1.5], [96, 1.3], [110, 1.4], [110, 1.4], [120, 1.5], [120, 1.5], [127, 1.6], [139, 1.7], [145, 2.0], [145, 2.0], [156, 1.7], [158, 1.5], [158, 1.5], [159, 0.3], [161, 1.9], [161, 1.9], [170, 1.88], [171, 1.73], [183, 2.12], [186, 1.39], [187, 2.12], [187, 2.12], [196, 1.58], [197, 1.97], [197, 1.97], [201, 1.24], [208, 1.74], [212, 2.31], [215, 1.89], [215, 1.89], [224, 1.89], [227, 2.16], [227, 2.16], [231, 1.59], [231, 1.59], [232, 1.62], [233, 1.74], [234, 1.7], [235, 1.74], [236, 1.76], [237, 1.57], [241, 1.58], [241, 1.58], [241, 1.45], [243, 1.11], [243, 1.6], [256, 1.64], [256, 1.64], [258, 1.73], [258, 1.73], [262, 1.36], [268, 1.86], [270, 1.73], [270, 1.73], [272, 1.6], [280, 1.54], [300, 1.55], [300, 1.55], [301, 1.53], [302, 1.62], [302, 1.58], [302, 1.58], [305, 1.45], [308, 1.6], [308, 1.6], [312, 1.56], [320, 1.61], [332, 1.72], [487, 2.08], [494, 1.98], [494, 1.98], [495, 1.97], [499, 1.82], [500, 1.9], [574, 1.78], [574, 1.78], [576, 1.83], [577, 1.8], [578, 1.85], [578, 1.85], [583, 1.76], [584, 1.77], [587, 1.78], [587, 1.78], [589, 1.77], [589, 1.77]]}]}, "measured": ["Measured: volume 9.97 Å³/atom (diffraction)."], "structure": {"cell": {"a": 10.405}, "sites": [["W", "8c", 0.25, 0.25, 0.25], ["Co", "4a", 0, 0, 0], ["Co", "32f", 0.3822, 0.3822, 0.3822], ["Co", "48h", 0, 0.1713, 0.1713], ["B", "24e", 0.275, 0, 0]], "relaxed_in": "r²SCAN", "starting_structure": "a measured one from the Crystallography Open Database"}, "ground_state": {"method": "r²SCAN", "program": "dft", "energy_above_hull_meV_per_atom": 23, "magnetic_order": "ferromagnetic"}, "notes_on_the_results": {"notes": ["The wavevectors were chosen by the learned potential PET-OMat, which gives 9.3 × 10⁻⁶/K for the mean coefficient at 300 K, on a structure that the potential relaxed and DFT didn't. In our tests on smaller cells such a set typically missed a denser one's mean coefficient by 1%, and one time in ten by 4%.", "No mode at these wavevectors has a negative Grüneisen parameter.", "In DFT the crystal has no imaginary mode at the wavevectors that were calculated for these numbers, near the volume that zero-point motion gives it. The electrons are smeared by 0.25 eV, which can hide an instability that comes from states near the Fermi level. The crystal is stable throughout the zone in the learned potential PET-OMat, on a structure that the potential relaxed and DFT didn't.", "A separate calculation of its harmonic spectrum, by frozen waves, found no imaginary mode at its own wavevectors."]}, "run_times": {"this_property": ["The learned potential PET-OMat, relaxation, and quasi-harmonic phonons in supercells (29-atom unit cell): 3.3 min on 4 vCPUs (AMD EPYC).", "r²SCAN single point, 12 runs (29 atoms, 5×5×5 k-mesh, spin-polarised): 59 to 89 s each on 4 vCPUs (Intel Xeon), summing to 14 min.", "r²SCAN single point, 18 runs (58 atoms, 60 k-points, spin-polarised): 5.0 to 13 min each on 16 vCPUs, summing to 2.2 h.", "Together these used 36 vCPU-hours."]}}